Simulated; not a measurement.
{"formula": "Cs2NaLuBi2", "space_group": "Ibam", "property": "orbital make-up of the electronic states", "method": {"name": "r²SCAN+rVV10, with Löwdin's projections of the states", "program": "our DFT code", "known_error": "In our tests on 61 crystals, our DFT code and VASP agreed within 0.05 eV on a centre and 1 point on a share nine times in ten, but another choice of orbitals often changes a share by 10 to 60% of itself, and typically moves a centre by 0.1 eV, or by 0.3 for an early metal's d and 0.7 for a metal's p."}, "notes": ["Our DFT code projects the states on free atoms' orbitals, made orthogonal by Löwdin's method, and our own script averages over energy, so counts and shares are approximate.", "A shell's centre is the mean energy of the middle 80% of its filled states, over all its element's atoms, and its marks are the means around their 10% and 90% points. Its count includes its share of the bonds, so a formally empty shell has one too.", "Energies are from the valence-band top, and states are counted down to −12 eV, or −17 for Cs 5p, Lu 5d, Bi 6s and Bi 6p. A shell may have gaps between its marks, so its centre is a mean and needn't be a level. Weight in a distant band can pull a mark far out, and the centre too.", "The shares of the highest filled and the lowest empty state are means over any states that are degenerate with them. Those within 0.3 eV can differ, since a flatter band nearby can outweigh that state.", "The empty d shell of Cs isn't projected on, so the other atoms' shares take in part of that weight.", "The d shell of Lu is wide enough to take in part of the neighbours' states, so its weight in the filled states can be too high.", "r²SCAN puts Lu's filled 4f levels too high, so their centre is too shallow.", "These states are calculated without spin–orbit coupling, which would split Bi 6p, Cs 5p and Lu 4f.", "The remaining notes are on the crystal's structure and ground state.", "Without spin–orbit coupling, the gap in r²SCAN+rVV10 of a compound of Pb, Bi or Po can be far wider than the real one, as it is in PbTe and Bi₂Te₃.", "With spin–orbit coupling a gap in r²SCAN+rVV10 is usually too narrow, so it needn't be nearer the real one than the gap without."], "caution": "Some of these results are doubtful; see the notes after them.", "values": {"filled_shells": {"Cs 5p": {"electrons_per_atom": 6.0, "centre_eV": -9.55, "lower_mark_eV": -10.0, "upper_mark_eV": -9.3}, "Lu 5d": {"electrons_per_atom": 1.8, "centre_eV": null, "lower_mark_eV": null, "upper_mark_eV": -0.6}, "Lu 4f": {"electrons_per_atom": 14.0, "centre_eV": -5.1, "lower_mark_eV": -5.1, "upper_mark_eV": -5.1}, "Bi 6s": {"electrons_per_atom": 1.7, "centre_eV": -9.72, "lower_mark_eV": -10.3, "upper_mark_eV": -8.9}, "Bi 6p": {"electrons_per_atom": 4.4, "centre_eV": -1.07, "lower_mark_eV": -2.3, "upper_mark_eV": -0.5}}, "shares_within_0.3_eV_of_the_valence_band_top_percent": {"Bi 6p": 89, "Lu 5d": 4, "the rest": 6}, "shares_within_0.3_eV_of_the_conduction_band_bottom_percent": {"Lu 5d": 24, "Bi 6s": 17, "Bi 6p": 2, "the rest": 57}, "shares_of_the_highest_filled_state_percent": {"Bi 6p": 94, "the rest": 5}, "shares_of_the_lowest_empty_state_percent": {"Bi 6s": 25, "Lu 5d": 4, "the rest": 71}}, "structure": {"cell": {"a": 7.598, "b": 17.593, "c": 7.508}, "sites": [["Cs", "8j", 0.2181, 0.1788, 0], ["Na", "4a", 0, 0, 0.25], ["Lu", "4b", 0.5, 0, 0.25], ["Bi", "8j", 0.2239, 0.4047, 0]], "relaxed_in": "r²SCAN+rVV10", "starting_structure": "a guess, made by putting other elements into another crystal's structure, and relaxing or resizing it with learned potentials"}, "ground_state": {"method": "r²SCAN+rVV10", "program": "our DFT code", "energy_above_hull_meV_per_atom": 0, "magnetic_order": "none"}, "notes_on_the_results": {"notes": ["Part of Lu 5d lies far down, among the s bands, which pull its lower mark down to −8.1 eV, and can pull its centre too, which comes out at −1.63 eV, so neither is given as a value.", "The highest energy at which Cs 5p holds most of the states is −9.16 eV, and the next band begins 4.00 eV above that.", "The rest of the states lies in shells that aren't named, such as most elements' outer s, or in no orbital, as between the atoms. At the conduction-band bottom it is so large that the named shells are a poor description. Most metals' empty p shells aren't projected on, so their neighbours' counts and shares take in part of that weight."]}, "run_times": {"this_property": ["Our DFT code, r²SCAN+rVV10 single point with density of states (12 atoms, 4×4×4 k-mesh, 8×8×8 k-mesh for the density of states): 57 s on 16 vCPUs (Intel Xeon)."]}}